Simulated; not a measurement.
{"formula": "BaAg2SnTeS3", "space_group": "P1", "property": "electric field gradients and quadrupole couplings", "method": {"name": "r²SCAN+rVV10", "program": "dft", "known_error": "In our tests on 74 crystals, 83 quadrupole couplings of various elements lay typically 10% from the measured ones, and within 25% four times in five, though small ones can be far off."}, "notes": ["The gradients are for atoms at rest. Vzz is the tensor's principal value of largest size. A coupling is the size of eQVzz/h, for the isotope's tabulated quadrupole moment Q (Stone, IAEA, INDC(NDS)-0833, 2021). A site's number counts its element's sites in the structure's order.", "Spin–orbit coupling is left out, which can move the gradients at and beside Sn and Te. In our tests it moved some heavy elements' by next to nothing, and Bi's in Bi₂Se₃ by over half.", "The remaining notes are on the crystal's structure and ground state.", "r²SCAN+rVV10 puts Cu's and Ag's filled d levels too high, so such a compound's gap is typically 0.6 to 1.1 eV too narrow, and can close."], "values": {"sites": {"Ag1": {"Vzz_1e21_V_per_m2": -11.0, "asymmetry": 0.43}, "Ag2": {"Vzz_1e21_V_per_m2": -15.1, "asymmetry": 0.45}, "Ba": {"Vzz_1e21_V_per_m2": 2.59, "asymmetry": 0.69, "isotope": "137Ba", "quadrupole_coupling_size_MHz": 14.8, "highest_NQR_line_MHz": 7.97}, "Sn": {"Vzz_1e21_V_per_m2": 2.34, "asymmetry": 0.67}, "Te": {"Vzz_1e21_V_per_m2": 39.6, "asymmetry": 0.79}, "S1": {"Vzz_1e21_V_per_m2": 11.3, "asymmetry": 0.71, "Vzz_axis": "towards a neighbouring Sn", "isotope": "33S", "quadrupole_coupling_size_MHz": 18.9, "highest_NQR_line_MHz": 10.2}, "S2": {"Vzz_1e21_V_per_m2": 11.6, "asymmetry": 0.75, "Vzz_axis": "along c (towards a neighbouring Sn)", "isotope": "33S", "quadrupole_coupling_size_MHz": 19.4, "highest_NQR_line_MHz": 10.6}, "S3": {"Vzz_1e21_V_per_m2": 11.4, "asymmetry": 0.7, "Vzz_axis": "towards a neighbouring Sn", "isotope": "33S", "quadrupole_coupling_size_MHz": 19.1, "highest_NQR_line_MHz": 10.3}}}, "structure": {"cell": {"a": 6.389, "b": 6.461, "c": 6.669, "alpha": 112.55, "beta": 114.4, "gamma": 99.25}, "sites": [["Ag", "1a", 0, 0, 0], ["Ag", "1a", 0.3959, 0.3337, 0.018], ["Ba", "1a", 0.2113, 0.6538, 0.5408], ["Sn", "1a", 0.661, 0.1116, 0.4729], ["Te", "1a", 0.0372, 0.5102, 0.9189], ["S", "1a", 0.2908, 0.143, 0.4709], ["S", "1a", 0.6545, 0.1035, 0.1055], ["S", "1a", 0.7195, 0.7677, 0.5132]], "relaxed_in": "r²SCAN+rVV10", "starting_structure": "a calculated one from the Open Quantum Materials Database"}, "ground_state": {"method": "r²SCAN+rVV10", "program": "dft", "energy_above_hull_meV_per_atom": 56, "magnetic_order": "none"}, "notes_on_the_results": {"notes": ["By Löwdin's projections, S1's p orbital along the axis of Vzz holds 1.37 electrons, and the two across it 1.71 each on average; S2's p orbital along the axis of Vzz holds 1.37 electrons, and the two across it 1.71 each on average; S3's p orbital along the axis of Vzz holds 1.37 electrons, and the two across it 1.71 each on average. These counts move charge from anions to cations, so they compare only between sites with like neighbours, and to about 0.03 electron. In our tests such counts followed large changes of a gradient, but not always those of about 10%."]}, "run_times": {"this_property": ["r²SCAN+rVV10 single point with electric field gradients (8 atoms, 180 k-points): 16 s on 16 vCPUs (AMD EPYC).", "r²SCAN+rVV10 single point (8 atoms, 180 k-points): 24 s on 16 vCPUs (AMD EPYC).", "Together these used 11 vCPU-minutes."]}}